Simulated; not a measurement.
{"formula": "LiYS2", "space_group": "R-3m", "property": "effective masses", "method": {"name": "r²SCAN without spin–orbit coupling or phonons, as the bare bands' conductivity masses, averaged over each edge's carriers at 300 K", "program": "The DFT code and BoltzTraP2 26.3.1", "known_error": "In our tests against HSE06 with spin–orbit coupling, r²SCAN's mean masses were 8% off for the electrons of 12 semiconductors and 13% off for the holes of nine, which were mostly too light."}, "notes": ["A carrier's mass is the harmonic mean over directions.", "The distance to the next band is the least at one k-point, among the states within 0.1 eV of the edge.", "Coordinates of k are in the reciprocal axes of the conventional cell.", "The remaining notes are on the crystal's structure and ground state.", "The gap in r²SCAN is typically 20 to 30% too narrow, by our tests."], "values": {"electron_mass_mₑ": 0.49, "electron_masses_by_direction_mₑ": {"in the ab plane": 0.46, "along c": 0.57}, "electron_density_of_states_mass_mₑ": 1.2, "effective_density_of_conduction_states_at_300_K_per_cm3": 3.5e+19, "conduction_bottom_at": "zone-boundary point k = (0, 0.5, 1)", "distance_to_the_next_conduction_band_eV": 2.93, "hole_mass_mₑ": 0.97, "hole_masses_by_direction_mₑ": {"in the ab plane": 2.3, "along c": 0.45}, "hole_density_of_states_mass_mₑ": 2.7, "effective_density_of_valence_states_at_300_K_per_cm3": 1.1e+20, "valence_top_at": "near k = (0.06, 0.04, 0)", "distance_to_the_next_valence_band_eV": 0.07}, "structure": {"cell": {"a": 3.909, "c": 18.524}, "sites": [["Li", "3a", 0, 0, 0], ["Y", "3b", 0, 0, 0.5], ["S", "6c", 0, 0, 0.2499]], "relaxed_in": "r²SCAN", "starting_structure": "a calculated one from the Materials Project"}, "ground_state": {"method": "r²SCAN", "program": "dft", "energy_above_hull_meV_per_atom": 0, "magnetic_order": "none"}, "run_times": {"this_property": ["r²SCAN single point with band energies, 6 runs (4 atoms, 108 k-points): from 4 s (bands at 1 k-point) to 8 s (bands at 320 k-points) on 4 vCPUs (AMD EPYC), summing to 35 s.", "BoltzTraP2, band interpolation and Boltzmann transport (4 atoms, 4 bands, 577 irreducible k-points): 10 s on 4 vCPUs (AMD EPYC).", "Together these used 3.0 vCPU-minutes."]}}